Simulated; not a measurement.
{"formula": "HoScO3", "space_group": "Pnma", "property": "lattice thermal conductivity", "of": {"temperature_K": 300}, "method": {"name": "the phonons' Boltzmann equation with three-phonon, four-phonon and isotope scattering, and wave-like tunnelling between branches, on forces from r²SCAN", "program": "Our DFT code, phono3py 4.13 and FourPhonon 1.3, with our own scripts for the force constants", "known_error": "In our test of r²SCAN near 300 K on 7 crystals with such strongly damped phonons, it was typically a factor of 1.4 from the measured value, and mostly too low."}, "notes": ["The conductivity is a mean over directions, for the perfect lattice as it is at 0 K, whether or not that survives to this temperature.", "The force constants were fitted to the forces in 70 randomly displaced supercells, with Born charges found by perturbation theory in our DFT code with r²SCAN.", "The strongest bonds set the cubic forces' share, which says little of a loosely held atom.", "The carriers' medians are weighted by the heat that each mode carries, and that of the free path needn't be the product of the other two. These medians follow whichever modes still carry the heat, so more scattering can raise them.", "Branches are counted from the lowest at each wavevector.", "The phonons' mesh has 315 wavevectors, and a listed mode's share of the heat is that of all its equivalent wavevectors together. The modes nearest Γ also stand for the longer waves that the mesh misses, so their shares, and those of the lowest frequencies, depend on the mesh. The four-phonon rates are sampled at random, so the lifetime and share of a mode that is scattered mostly that way can be far off.", "Tunnelling between branches is in the conductivity, and is left out of the shares of the heat and of the medians.", "The 4f levels of Ho, which scatter phonons and hold heat in a real crystal, are left out.", "An element's sites are numbered in the order in which the structure lists them.", "Wavevectors q are in the reciprocal axes of the conventional cell.", "Our tests of these vibrations against measurement had no crystal with a partly filled 4f shell in the core.", "The remaining notes are on the crystal's structure and ground state.", "Ho is calculated as trivalent, with its 4f electrons held in the core, so their moment and levels are left out. Its PAW file is pslibrary's, regenerated with an added f projector that was set by agreement with VASP.", "The gap in r²SCAN is usually too narrow, but the 4f levels that are left out, above all Pr's and Tb's, can really lie inside a wide gap, and make the real one narrower still."], "caution": "Some of these results are doubtful; see the notes after them.", "structure": {"cell": {"a": 5.691, "b": 7.894, "c": 5.388}, "sites": [["Ho", "4c", 0.064, 0.25, 0.4789], ["Sc", "4a", 0, 0, 0], ["O", "4c", 0.4416, 0.25, 0.6327], ["O", "8d", 0.1933, 0.5694, 0.6903]], "relaxed_in": "r²SCAN", "starting_structure": "a measured one from the Crystallography Open Database"}, "values": {"conductivity_W_per_m_K": 2.7, "conductivity_by_axis_W_per_m_K": {"a": 2.7, "b": 2.8, "c": 2.7}, "isotopically_pure_conductivity_W_per_m_K": 2.7, "conductivity_in_100_nm_grains_W_per_m_K": 2.1, "conductivity_by_axis_within_one_100_nm_grain_W_per_m_K": {"a": 2.0, "b": 2.2, "c": 2.1}, "frequency_below_which_heat_is_carried_in_100_nm_grains_cm-1": {"50%": 75, "90%": 367}, "percent_of_heat_by_the_lowest_three_branches_in_100_nm_grains": 53, "lattice_thermal_diffusivity_mm2_per_s": 1.0, "isochoric_heat_capacity_MJ_per_m3_K": 2.7, "heat_carriers": {"median_free_path_nm": 15, "median_speed_km_per_s": 2.9, "median_lifetime_ps": 4.8, "percent_of_heat_capacity_that_carries_half_the_heat": 0.44}, "frequency_below_which_heat_is_carried_cm-1": {"50%": 58, "90%": 312}, "percent_of_heat_by_frequency_cm-1": {"0 to 50": 40, "50 to 100": 30, "100 to 150": 7, "150 to 200": 2, "200 to 250": 5, "250 to 300": 5, "300 to 350": 3, "350 to 400": 2, "400 to 450": 2, "over 450": 4}, "percent_of_heat_by_branch": {"1": 19, "2": 21, "3": 25, "4": 3, "5": 1, "6": 1, "7 to 60": 30}, "modes_that_carry_the_most_heat": [{"branch": 3, "at": "q = (1/7, 0, 0)", "equivalent_wavevectors": 2, "frequency_cm-1": 58, "speed_km_per_s": 6.4, "lifetime_ps": 17, "percent_of_heat": 6.6}, {"branch": 3, "at": "q = (0, 0, 1/9)", "equivalent_wavevectors": 2, "frequency_cm-1": 45, "speed_km_per_s": 6.2, "lifetime_ps": 22, "percent_of_heat": 6.2}, {"branch": 1, "at": "q = (0, 1/5, 0)", "equivalent_wavevectors": 2, "frequency_cm-1": 28, "speed_km_per_s": 3.3, "lifetime_ps": 46, "percent_of_heat": 5.0}, {"branch": 2, "at": "q = (1/7, 0, 1/9)", "equivalent_wavevectors": 4, "frequency_cm-1": 39, "speed_km_per_s": 3.4, "lifetime_ps": 22, "percent_of_heat": 3.8}, {"branch": 1, "at": "q = (0, 0, 1/9)", "equivalent_wavevectors": 2, "frequency_cm-1": 23, "speed_km_per_s": 3.1, "lifetime_ps": 50, "percent_of_heat": 3.7}, {"branch": 2, "at": "q = (1/7, 0, 0)", "equivalent_wavevectors": 2, "frequency_cm-1": 32, "speed_km_per_s": 3.7, "lifetime_ps": 26, "percent_of_heat": 3.5}, {"branch": 2, "at": "q = (0, 1/5, 0)", "equivalent_wavevectors": 2, "frequency_cm-1": 32, "speed_km_per_s": 3.7, "lifetime_ps": 22, "percent_of_heat": 3.0}, {"branch": 3, "at": "q = (0, 1/5, 0)", "equivalent_wavevectors": 2, "frequency_cm-1": 46, "speed_km_per_s": 4.6, "lifetime_ps": 14, "percent_of_heat": 2.9}], "heat_capacity_weighted_anharmonic_linewidth_percent_of_frequency": 4.2, "cubic_forces_at_classical_thermal_displacements_percent_of_harmonic": 14, "four_phonon_percent_of_heat_carrying_phonons_scattering": 19, "tunnelling_percent_of_conductivity": 18}, "ground_state": {"method": "r²SCAN", "program": "our DFT code", "energy_above_hull_meV_per_atom": 21, "magnetic_order_without_4f_moments": "none"}, "notes_on_the_results": {"notes": ["The conductivity would be 25% higher without four-phonon scattering, and unchanged in the relaxation-time approximation.", "Our own correction for the longest sound waves, which phono3py's mesh samples poorly, gives 15% of the conductivity.", "The grains' walls are taken to scatter every phonon. The conductivity in grains includes 0.50 W/(m K) of tunnelling, which was calculated again with the walls' scattering added to the modes' widths. The values by axis within one grain include tunnelling.", "Tunnelling isn't calculated again for the mean values without four-phonon scattering and with one isotope of each element, but is held at 0.50 W/(m K).", "By the fitted force constants, the lowest optical mode at Γ is 78 cm⁻¹, with 68% of its kinetic energy on Ho and 25% on O (25% on O2); and the lowest mode of the waves that double the cell, at q = (1/2, 0, 1/2), is 22 cm⁻¹, moving the atoms mostly along b, with 73% of its kinetic energy on Ho and 21% on O (19% on O2). Under 40 cm⁻¹ the fit can be off by tens of cm⁻¹, and can hide a weak instability. A mode can be low because its atoms are heavy, so these shares needn't show which atom is held most loosely.", "At 300 K its phonons are strongly damped. Heat then also shifts their frequencies, which is left out, and can change the value by a third or more.", "A separate calculation of its harmonic spectrum, by frozen waves, found no imaginary mode at its own wavevectors.", "The remaining notes are on the crystal's structure and ground state.", "Only estimates put some other structures of this formula higher, so one may still be lower. They rest on stored DFT results in VASP's r²SCAN, shifted by a fit to the scale of our DFT code's r²SCAN. Only the shift depends on structures that a learned potential relaxed."]}, "run_times": {"this_property": ["Drawing of randomly displaced supercells: 2 s on 4 vCPUs (Intel Xeon).", "Our DFT code, r²SCAN single point, 36 runs: from 15 s (60 atoms, 6 k-points) to 3.2 min (100 atoms, 4 k-points) on 4 vCPUs, summing to 27 min.", "Our DFT code, r²SCAN single point, 38 runs: from 7 s (100 atoms, 3 k-points) to 29 s (100 atoms, 6 k-points) on 16 vCPUs, summing to 9.7 min.", "Our DFT code, r²SCAN DFPT permittivity and Born charges with their ground state (20 atoms, 36 k-points, 144-point k-mesh for the field's response in a reduced basis): 2.0 min on 16 vCPUs (Intel Xeon).", "phono3py and FourPhonon, phonon Boltzmann transport with three-phonon scattering and randomly sampled four-phonon processes, after a fit of force constants to given forces (20 atoms, 315 three-phonon q-points): 3.9 min on 16 vCPUs (AMD EPYC).", "Together these used 5.9 vCPU-hours."]}}